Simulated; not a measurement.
{"formula": "PrRu4P12", "space_group": "Im-3", "property": "the elastic constants, and the bulk, shear and Young's moduli", "method": {"name": "small strains, starting from the crystal as relaxed in OFR2", "program": "VASP 6.6.1", "run_in": "OFR2", "as_run": ["VASP strained the relaxed crystal, in OFR2."], "in_general": "The cell is strained slightly along each independent direction, its atoms are relaxed, and the elastic constants are read from the stresses, in the ground state's own method and magnetic order. The moduli are Hill's means for a dense polycrystal at 0 K. They say how a perfect crystal gives at first, and nothing of when it yields or breaks. Our DFT code, VASP or ABINIT gives the forces and stresses, and our own scripts fit the constants to them. Outside our DFT code they also relax the atoms, and they correct VASP's stress for its cutoff.", "caveats": ["Our PAW files hold the 4f electrons of Pr in the core, as those of a trivalent ion, so its 4f moments and levels are left out unless a method treats that shell by name."]}, "notes": ["VASP strained the relaxed crystal, in OFR2."], "structure": {"cell": {"a": 8.063}, "sites": [["Pr", "2a", 0, 0, 0], ["Ru", "8c", 0.25, 0.25, 0.25], ["P", "24g", 0, 0.1441, 0.3572]], "relaxed_in": "OFR2", "starting_structure": "a calculated one from the Materials Project"}, "values": {"bulk_modulus_in_GPa": 172, "shear_modulus_in_GPa": 106, "Young's_modulus_in_GPa": 264}, "notes_on_the_results": {"notes": ["Elastic constants in GPa (atoms relaxed under strains of about 2%): C₁₁ = 313, C₁₂ = 102, C₄₄ = 107.", "A polycrystal, by Hill's mean: bulk modulus 172 GPa, shear modulus 106 GPa, Young's modulus 264 GPa, Poisson's ratio 0.24."]}, "run_times": {"this_calculation": ["The learned potential PET-OMat, finite-difference Hessian to precondition DFT's relaxation, 2 runs (17 atoms): 12 s each on 4 vCPUs (AMD EPYC).", "VASP, OFR2 relaxation in a fixed cell for the elastic constants, 2 runs (17 atoms, 9×9×9 k-mesh): 14 min (3 steps) and 22 min (4 steps) on 32 vCPUs.", "Together these used 19 vCPU-hours."]}}